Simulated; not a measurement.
{"material": "Hf₅Ge₃ on Cd₂SeTe(001)", "family": "metallic compounds on III–V and II–VI semiconductors", "design": {"semiconductor": "Cd2SeTe", "face": "(001)", "contact": "Hf5Ge3"}, "name": "Hf₅Ge₃ on Cd₂SeTe(001)", "semiconductor": "Cd2SeTe", "semiconductor_face": "(001)", "contact": "Hf5Ge3", "contact_structure": "Mn₅Si₃ type", "contact_space_group": "P6_3/mcm", "spin": "none, so any magnetic order is left out", "terminating_element": null, "segregated_element": null, "method": "Periodic cells of alternating semiconductor and contact, each with two interfaces and its own orientation of the contact, which takes the strain. The learned potential PET-MAD chose each cell's endings and arrangement. Our DFT code then relaxed all but the semiconductor's middle in r²SCAN (PAW, 480 eV). A barrier joins r²SCAN's Fermi level to the bulk's HSE06 band edges through the electrostatic potential in that middle, with spin–orbit coupling in the valence edge. It and the interface energy are means of the cell's two interfaces. The interface energy is against the bulk semiconductor and the strained contact, whose strain energy is the learned potential's, at the chemical potentials given, which are in the middle of any range that is left free, and against the pure element for any added atoms. That with no reservoir has each cell at the potentials that favour it least, of those that the two crystals allow with the difference between the two mixed elements held as given. A relaxation has settled once its forces are under 0.12 eV/Å and the next step promises under 0.03 eV, or once they are under 0.35 eV/Å and two steps have gained under 0.03 eV.", "check_against_measurements": {"summary": "This method failed its comparison with measurements on such contacts. Against 47 published barriers of cleanly laid contacts on III–V crystals, nearly all pure metals and two on an antimony-covered face, it was 0.30 eV off (root mean square), and 0.19 eV too low on average. The difference between two contacts on one crystal was 0.22 eV off, which is worse than the 0.17 eV of predicting none, though the difference between two semiconductors under one metal did beat that. These compounds, the ordered alloys and interface energies are unchecked. So these values are this method's, and aren't known to be a real contact's.", "properties": {}}, "notes": ["every interface is clean and at 0 K; the search lets the outer 3 to 4 Å of each crystal mix, which for a reactive metal can take up most or all of the contact, as that may be only 11 Å thick", "the search is short and can miss the lowest arrangement, and the barriers have no image lowering or band bending", "the k-mesh is shifted to leave out the zone's centre, so states at a band's very edge aren't sampled; a negative barrier means that the Fermi level lies in the band, and its size is rough", "VASP supplied the band edges' small steps from the k-mesh to the true extrema, and the spin–orbit shift", "the two mixed elements' chemical potentials differ as the energies of formation of CdSe and CdTe do, or as nearly as the contact allows", "Cd₂SeTe is an ordered crystal, which stands for the alloy with equal parts", "a parent compound's calculated gap is 0.2 to 0.4 eV too narrow, so this crystal's is probably narrower than the real alloy's", "the comparison with measurements above has no II–VI crystal; in a separate one, electron barriers on ZnS, ZnTe and CdTe were nearly 0.4 eV too low"], "caution": "Some of these results are doubtful; see the notes after them.", "electron_barrier_eV": -0.05, "hole_barrier_eV": 1.14, "hse06_band_gap_eV": 1.1, "interface_energy_J_per_m2": -0.01, "interface_energy_with_no_reservoir_J_per_m2": 0.51, "values_are": "means over the cells", "cells_without_a_result": 0, "barrier_standard_error_eV": 0.17, "barrier_standard_error_is": "from the difference between a cell's two interfaces", "chemical_potentials_against_the_elements_eV": {"Cd": -0.55, "Se": -0.95, "Te": -0.55, "Hf": -0.59, "Ge": -0.98}, "cells": [{"contact_face": "(11-21)", "contact_strains_percent": [4.4, 3.3], "area_angstrom2": 101.3, "formula": "Cd40Ge26Hf47Se28Te20", "electron_barrier_eV": -0.05, "hole_barrier_eV": 1.14, "interface_energy_J_per_m2": -0.01, "rough_electron_barriers_at_the_semiconductors_upper_and_lower_faces_from_the_field_in_its_middle_eV": [-0.22, 0.13], "k_mesh": [4, 4, 1], "largest_force_eV_per_angstrom": 0.11, "relaxation_settled": true, "thickest_mixed_layer_angstrom": 1.0, "contact_atoms": 73, "contact_atoms_over_3.6_angstrom_from_the_semiconductors": 46, "structure_from_the_learned_potential": {"lattice_angstrom": [[-9.0, 4.501, 0.0], [-4.5, -9.002, 0.0], [2.667, -2.393, 41.334]], "species": ["Ge", "Ge", "Ge", "Ge", "Hf", "Hf", "Ge", "Ge", "Hf", "Hf", "Hf", "Hf", "Hf", "Hf", "Hf", "Se", "Hf", "Ge", "Ge", "Se", "Se", "Se", "Se", "Se", "Cd", "Cd", "Cd", "Cd", "Cd", "Te", "Te", "Te", "Te", "Te", "Cd", "Cd", "Cd", "Cd", "Cd", "Se", "Se", "Se", "Se", "Se", "Cd", "Cd", "Cd", "Cd", "Cd", "Te", "Te", "Te", "Te", "Te", "Cd", "Cd", "Cd", "Cd", "Cd", "Se", "Se", "Se", "Se", "Se", "Cd", "Cd", "Cd", "Cd", "Cd", "Te", "Te", "Te", "Te", "Te", "Cd", "Cd", "Cd", "Cd", "Cd", "Se", "Se", "Se", "Se", "Se", "Cd", "Cd", "Cd", "Cd", "Cd", "Te", "Te", "Te", "Te", "Te", "Cd", "Cd", "Cd", "Cd", "Cd", "Se", "Se", "Se", "Se", "Se", "Se", "Se", "Hf", "Hf", "Hf", "Hf", "Hf", "Hf", "Hf", "Ge", "Ge", "Hf", "Ge", "Hf", "Ge", "Ge", "Ge", "Hf", "Hf", "Hf", "Hf", "Hf", "Hf", "Hf", "Hf", "Ge", "Ge", "Ge", "Hf", "Hf", "Ge", "Ge", "Ge", "Hf", "Hf", "Hf", "Hf", "Hf", "Hf", "Hf", "Hf", "Ge", "Ge", "Ge", "Hf", "Hf", "Ge", "Ge", "Ge", "Hf", "Hf", "Hf", "Hf", "Hf", "Hf", "Hf", "Hf"], "cartesian_positions_angstrom": [[-4.5, -8.558, -17.963], [-7.218, -0.386, -17.933], [-9.417, -5.655, -17.645], [-6.365, -4.643, -17.608], [-8.608, -2.902, -17.503], [-7.128, -7.396, -17.46], [-11.295, -1.705, -17.102], [-4.067, -0.942, -17.079], [-3.396, -3.646, -16.98], [-1.288, -0.917, -15.973], [-4.78, -6.603, -15.925], [-11.158, -4.291, -15.928], [-9.038, -0.112, -15.913], [-5.51, 1.247, -15.911], [-6.269, -2.112, -15.873], [-7.977, 2.321, -15.726], [-7.741, -5.087, -15.167], [-9.032, -2.641, -14.827], [-2.823, 1.159, -14.755], [-5.028, -4.216, -14.772], [-1.972, -3.221, -14.72], [-4.191, -8.394, -14.161], [-6.792, -0.296, -14.042], [-9.983, -5.753, -14.003], [-2.816, -1.066, -13.022], [-10.968, -2.436, -12.836], [-7.206, -3.322, -12.613], [-6.757, -6.218, -12.517], [-6.697, 1.909, -11.945], [-4.701, -2.223, -11.247], [-9.288, 2.324, -11.181], [-4.337, -6.636, -11.083], [-9.045, -2.271, -10.76], [-4.307, 2.102, -10.607], [-4.509, -8.958, -9.411], [-4.393, -4.403, -9.383], [-9.064, 0.184, -9.315], [-4.533, -0.29, -9.16], [-9.024, -4.533, -9.086], [-11.341, -4.507, -7.79], [-11.256, 0.025, -7.795], [-6.654, -4.483, -7.828], [-6.823, -0.0, -7.81], [-2.218, -0.032, -7.82], [-6.75, 2.25, -6.324], [-11.251, -2.25, -6.324], [-6.75, -6.751, -6.324], [-6.75, -2.25, -6.324], [-2.25, -2.25, -6.324], [-4.5, 2.25, -4.631], [-9.0, -2.25, -4.631], [-4.5, -6.751, -4.631], [-4.5, -2.25, -4.631], [-9.0, 2.25, -4.631], [-9.0, -4.501, -2.94], [-9.0, 0.0, -2.94], [-4.5, -4.501, -2.94], [-4.5, 0.0, -2.94], [0.0, 0.0, -2.94], [-11.251, -4.501, -1.47], [-11.251, 0.0, -1.47], [-6.75, -4.501, -1.47], [-6.75, 0.0, -1.47], [-2.25, 0.0, -1.47], [-6.75, 2.25, 0.0], [-11.251, -2.25, 0.0], [-6.75, -6.751, 0.0], [-6.75, -2.25, 0.0], [-2.25, -2.25, 0.0], [-4.5, 2.25, 1.693], [-9.0, -2.25, 1.693], [-4.5, -6.751, 1.693], [-4.5, -2.25, 1.693], [-9.0, 2.25, 1.693], [-9.0, -4.501, 3.384], [-9.0, 0.0, 3.384], [-4.5, -4.501, 3.384], [-4.5, 0.0, 3.384], [0.0, 0.0, 3.384], [-11.251, -4.501, 4.854], [-11.251, 0.0, 4.854], [-6.75, -4.501, 4.854], [-6.75, 0.0, 4.854], [-2.25, 0.0, 4.854], [-6.75, 2.25, 6.324], [-11.251, -2.25, 6.324], [-6.75, -6.751, 6.324], [-6.75, -2.25, 6.324], [-2.25, -2.25, 6.324], [-4.532, 2.457, 8.026], [-9.017, -2.406, 8.157], [-4.507, -6.641, 8.056], [-4.496, -2.381, 8.086], [-8.968, 2.26, 7.949], [-4.631, 0.057, 9.368], [-0.052, 0.068, 9.521], [-8.778, -0.042, 9.538], [-4.288, -4.551, 9.986], [-9.568, -4.586, 10.242], [-1.854, -3.254, 10.94], [-6.651, -4.407, 11.413], [-6.573, -0.296, 11.408], [-3.277, 0.671, 11.609], [-8.415, 3.49, 11.843], [-4.149, -6.566, 12.023], [-9.544, -1.586, 12.323], [-8.35, -5.945, 12.749], [-8.517, 0.931, 12.838], [-10.888, -3.84, 12.9], [-2.194, -1.433, 12.843], [-2.72, -4.676, 13.042], [-7.129, -2.409, 13.012], [-5.014, 0.071, 13.778], [-4.402, -2.629, 13.944], [-6.211, 2.535, 13.998], [-5.789, -5.219, 14.141], [-6.624, -7.939, 14.392], [-8.895, 3.815, 14.474], [-12.384, -2.428, 14.804], [-8.456, -4.045, 14.791], [-10.21, 1.311, 14.895], [-9.608, -1.463, 15.16], [-7.468, 1.135, 15.928], [-6.255, -2.272, 15.951], [-3.64, -4.472, 15.978], [-11.098, -4.511, 15.987], [-8.462, -6.69, 15.944], [-2.806, -1.055, 15.999], [-5.112, -7.487, 16.92], [-8.966, 3.312, 17.169], [-6.265, -4.954, 17.015], [-11.237, -2.035, 17.462], [-10.379, 0.746, 17.572], [-8.876, -3.75, 17.541], [-8.056, -0.978, 17.607], [-4.03, -2.53, 17.946], [-5.778, 2.68, 17.944], [-5.202, -0.022, 18.219], [-1.829, -0.83, 19.114], [-7.47, -6.357, 19.059], [-8.142, 1.451, 19.121], [-6.656, -2.982, 19.082], [-3.993, -5.19, 19.098], [-11.809, -4.148, 19.143], [-9.602, -1.494, 20.04], [-9.003, -4.213, 20.267], [-1.77, -3.471, 20.287], [-6.775, -0.555, 20.606], [-5.928, 2.24, 20.664], [-4.431, -2.282, 20.675], [-3.597, 0.515, 20.687], [-8.578, 3.436, 21.11], [-5.829, -4.824, 21.079], [-5.242, -7.541, 21.286], [-10.856, -3.818, 22.216], [-3.01, -4.894, 22.226], [-8.178, -6.08, 22.232], [-2.218, -1.471, 22.254], [-8.528, 0.793, 22.289], [-7.353, -2.68, 22.284], [-5.204, -0.03, 22.97]]}, "structure_relaxed_in_r2scan": {"lattice_angstrom": [[-9.0, 4.501, 0.0], [-4.5, -9.002, 0.0], [2.714, -2.396, 41.401]], "species": ["Ge", "Ge", "Ge", "Ge", "Hf", "Hf", "Ge", "Ge", "Hf", "Hf", "Hf", "Hf", "Hf", "Hf", "Hf", "Se", "Hf", "Ge", "Ge", "Se", "Se", "Se", "Se", "Se", "Cd", "Cd", "Cd", "Cd", "Cd", "Te", "Te", "Te", "Te", "Te", "Cd", "Cd", "Cd", "Cd", "Cd", "Se", "Se", "Se", "Se", "Se", "Cd", "Cd", "Cd", "Cd", "Cd", "Te", "Te", "Te", "Te", "Te", "Cd", "Cd", "Cd", "Cd", "Cd", "Se", "Se", "Se", "Se", "Se", "Cd", "Cd", "Cd", "Cd", "Cd", "Te", "Te", "Te", "Te", "Te", "Cd", "Cd", "Cd", "Cd", "Cd", "Se", "Se", "Se", "Se", "Se", "Cd", "Cd", "Cd", "Cd", "Cd", "Te", "Te", "Te", "Te", "Te", "Cd", "Cd", "Cd", "Cd", "Cd", "Se", "Se", "Se", "Se", "Se", "Se", "Se", "Hf", "Hf", "Hf", "Hf", "Hf", "Hf", "Hf", "Ge", "Ge", "Hf", "Ge", "Hf", "Ge", "Ge", "Ge", "Hf", "Hf", "Hf", "Hf", "Hf", "Hf", "Hf", "Hf", "Ge", "Ge", "Ge", "Hf", "Hf", "Ge", "Ge", "Ge", "Hf", "Hf", "Hf", "Hf", "Hf", "Hf", "Hf", "Hf", "Ge", "Ge", "Ge", "Hf", "Hf", "Ge", "Ge", "Ge", "Hf", "Hf", "Hf", "Hf", "Hf", "Hf", "Hf", "Hf"], "cartesian_positions_angstrom": [[-4.554, -8.6, -17.978], [-7.27, -0.4, -17.959], [-9.443, -5.674, -17.686], [-6.421, -4.666, -17.642], [-8.639, -2.918, -17.534], [-7.167, -7.41, -17.474], [-11.308, -1.713, -17.143], [-4.1, -0.97, -17.121], [-3.46, -3.68, -16.987], [-1.42, -0.971, -15.996], [-4.779, -6.59, -15.953], [-11.208, -4.306, -15.979], [-9.143, -0.142, -15.979], [-5.562, 1.213, -15.936], [-6.285, -2.15, -15.899], [-8.067, 2.294, -15.74], [-7.719, -5.099, -15.137], [-9.011, -2.661, -14.878], [-2.74, 1.181, -14.79], [-5.063, -4.24, -14.769], [-2.003, -3.247, -14.702], [-4.091, -8.343, -14.172], [-6.714, -0.321, -14.064], [-10.022, -5.77, -14.035], [-2.718, -0.998, -12.973], [-10.927, -2.365, -12.86], [-7.188, -3.371, -12.594], [-6.754, -6.199, -12.476], [-6.688, 1.96, -11.957], [-4.636, -2.19, -11.209], [-9.279, 2.308, -11.14], [-4.314, -6.65, -11.047], [-9.025, -2.245, -10.752], [-4.32, 2.112, -10.561], [-4.486, -8.97, -9.389], [-4.388, -4.393, -9.382], [-9.052, 0.172, -9.267], [-4.517, -0.284, -9.128], [-9.01, -4.496, -9.071], [-11.328, -4.506, -7.763], [-11.256, 0.024, -7.77], [-6.639, -4.481, -7.804], [-6.81, 0.0, -7.777], [-2.192, -0.028, -7.791], [-6.75, 2.25, -6.324], [-11.251, -2.25, -6.324], [-6.75, -6.751, -6.324], [-6.75, -2.25, -6.324], [-2.25, -2.25, -6.324], [-4.5, 2.25, -4.631], [-9.0, -2.25, -4.631], [-4.5, -6.751, -4.631], [-4.5, -2.25, -4.631], [-9.0, 2.25, -4.631], [-9.0, -4.501, -2.94], [-9.0, 0.0, -2.94], [-4.5, -4.501, -2.94], [-4.5, 0.0, -2.94], [0.0, 0.0, -2.94], [-11.251, -4.501, -1.47], [-11.251, 0.0, -1.47], [-6.75, -4.501, -1.47], [-6.75, 0.0, -1.47], [-2.25, 0.0, -1.47], [-6.75, 2.25, 0.0], [-11.251, -2.25, 0.0], [-6.75, -6.751, 0.0], [-6.75, -2.25, 0.0], [-2.25, -2.25, 0.0], [-4.5, 2.25, 1.693], [-9.0, -2.25, 1.693], [-4.5, -6.751, 1.693], [-4.5, -2.25, 1.693], [-9.0, 2.25, 1.693], [-9.0, -4.501, 3.384], [-9.0, 0.0, 3.384], [-4.5, -4.501, 3.384], [-4.5, 0.0, 3.384], [0.0, 0.0, 3.384], [-11.251, -4.501, 4.854], [-11.251, 0.0, 4.854], [-6.75, -4.501, 4.854], [-6.75, 0.0, 4.854], [-2.25, 0.0, 4.854], [-6.75, 2.25, 6.324], [-11.251, -2.25, 6.324], [-6.75, -6.751, 6.324], [-6.75, -2.25, 6.324], [-2.25, -2.25, 6.324], [-4.51, 2.507, 8.02], [-8.988, -2.307, 8.133], [-4.484, -6.713, 8.014], [-4.517, -2.36, 8.055], [-8.929, 2.516, 7.995], [-4.616, 0.076, 9.334], [1.154, 0.274, 9.637], [-8.875, 0.14, 9.475], [-4.41, -4.62, 9.896], [-9.558, -4.479, 10.17], [-2.057, -3.321, 10.875], [-6.768, -4.438, 11.407], [-6.623, -0.382, 11.417], [-3.358, 0.665, 11.603], [-8.697, 3.378, 11.873], [-4.256, -6.566, 11.992], [-9.616, -1.619, 12.365], [-8.447, -5.979, 12.779], [-8.499, 0.893, 12.85], [-11.104, -3.892, 12.734], [-2.268, -1.465, 12.789], [-2.806, -4.679, 13.017], [-7.174, -2.45, 13.028], [-5.085, 0.049, 13.727], [-4.47, -2.653, 13.946], [-6.288, 2.504, 14.0], [-5.859, -5.288, 14.152], [-6.706, -7.982, 14.416], [-8.971, 3.798, 14.49], [-12.421, -2.471, 14.787], [-8.485, -4.06, 14.813], [-10.243, 1.257, 14.871], [-9.637, -1.504, 15.173], [-7.528, 1.082, 15.933], [-6.287, -2.31, 15.982], [-3.68, -4.504, 15.957], [-11.139, -4.547, 15.964], [-8.507, -6.69, 15.948], [-2.849, -1.134, 15.985], [-5.137, -7.534, 16.905], [-9.003, 3.279, 17.195], [-6.295, -5.003, 17.033], [-11.266, -2.07, 17.458], [-10.412, 0.71, 17.573], [-8.918, -3.783, 17.555], [-8.081, -1.014, 17.624], [-4.04, -2.562, 17.977], [-5.808, 2.655, 17.967], [-5.209, -0.05, 18.265], [-1.849, -0.882, 19.154], [-7.48, -6.389, 19.107], [-8.158, 1.422, 19.145], [-6.667, -3.016, 19.103], [-3.998, -5.21, 19.096], [-11.824, -4.179, 19.15], [-9.624, -1.532, 20.026], [-9.013, -4.246, 20.286], [-1.778, -3.504, 20.303], [-6.776, -0.582, 20.626], [-5.937, 2.207, 20.696], [-4.435, -2.305, 20.704], [-3.608, 0.482, 20.747], [-8.599, 3.407, 21.125], [-5.842, -4.872, 21.08], [-5.256, -7.579, 21.35], [-10.844, -3.86, 22.25], [-3.008, -4.911, 22.254], [-8.19, -6.097, 22.274], [-2.221, -1.52, 22.302], [-8.533, 0.756, 22.297], [-7.354, -2.706, 22.281], [-5.235, -0.074, 23.033]]}}], "notes_on_the_results": {"notes": ["in cell 1 the two interfaces together are rich in the semiconductor's anions, as the search could choose among a face's endings and add atoms; a real contact with fewer to draw on could have another barrier", "at electron barriers under 0.14 eV the Fermi level is inside r²SCAN's own conduction band, whose electrons may hold the barrier up", "a negative interface energy may mean that the two crystals gain by reacting, or may come from where a free chemical potential was put in its range. The barrier is that of the arrangements found, and another search could give a different one", "the search could add or remove atoms at the chemical potentials given, as if from a reservoir, and the interface energy includes what that gained; had the two crystals been their only source, with pure elements left over or the alloy's proportions shifted, the same cells would give 0.51 J/m², or less if those elements reacted in turn", "along (001) this ordered alloy is a stack of pure planes, and the search tried only three of each face's four endings, so which parent compound's layer meets the contact, and a surplus of up to a plane, may come from that limit or from only a slight preference"]}, "run_times": ["structure search with the learned potential PET-MAD (161 atoms): 680 s on 16 vCPUs (Intel Xeon).", "r²SCAN relaxation in our DFT code (161 atoms): 595 s on 60 vCPUs (Intel Xeon).", "r²SCAN single point in our DFT code (161 atoms): 2,198 s on 60 vCPUs (Intel Xeon)."]}